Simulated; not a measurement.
{"formula": "Ca2MnAl2Si4BO16", "space_group": "P-1", "property": "orbital make-up of the electronic states", "method": {"name": "r²SCAN+U (U = 1.7 eV on Mn), with Löwdin's projections of the states", "program": "our DFT code", "known_error": "In our tests on eleven compounds of Cr to Ni, VASP's U, which acts on other orbitals than our DFT code's, gave the d states 1 to 9 points more of the valence edge, in one made the lowest empty state another band's, and moved the d states' centre up by up to 0.4 eV and the anion's p down by up to 0.6 in the five where those were compared, while another choice of orbitals often changes a share by 10 to 60% of itself."}, "notes": ["Our DFT code projects the states on free atoms' orbitals, made orthogonal by Löwdin's method, and our own script averages over energy, so counts and shares are approximate.", "A shell's centre is the mean energy of the middle 80% of its filled states, over all its element's atoms, and its marks are the means around their 10% and 90% points. Its count includes its share of the bonds, so a formally empty shell has one too.", "What a shell has below the lowest energy that is counted, as in the 2s bands of N, O and F, is left out, so its count can be short.", "Energies are from the valence-band top, and states are counted down to −12 eV. A shell may have gaps between its marks, so its centre is a mean and needn't be a level. Weight in a distant band can pull a mark far out, and the centre too.", "The U lowers the filled states of the shell that it acts on and raises the empty ones, so these figures depend on its size.", "The shares of the highest filled and the lowest empty state are means over any states that are degenerate with them. Those within 0.3 eV can differ, since a flatter band nearby can outweigh that state.", "The rest of the states lies in shells that aren't named, such as most elements' outer s, or in no orbital, as between the atoms. Most metals' empty p shells aren't projected on, so their neighbours' counts and shares take in part of that weight.", "The empty d shell of Ca is projected on for the shares, and not for the counts.", "The d shell of Ca is wide enough to take in part of the neighbours' states, so its weight in the filled states can be too high.", "The remaining notes are on the crystal's structure and ground state.", "In our tests on oxides, the gap in r²SCAN with a U missed measured ones by 0.5 eV on average, and was about as often too wide as too narrow.", "r²SCAN+U can choose the wrong magnetic order, or give one to a crystal that really has none."], "caution": "The crystal's structure or ground state is in some doubt; see the notes after the results.", "structure": {"cell": {"a": 7.167, "b": 8.994, "c": 9.205, "alpha": 88.15, "beta": 76.69, "gamma": 82}, "sites": [["Ca", "2i", 0.1863, 0.4227, 0.1025], ["Ca", "2i", 0.245, 0.8894, 0.6605], ["Mn", "2i", 0.2277, 0.6132, 0.4135], ["Al", "2i", 0.0519, 0.2417, 0.7999], ["Al", "2i", 0.353, 0.076, 0.9351], ["Si", "2i", 0.2173, 0.2636, 0.4497], ["Si", "2i", 0.2183, 0.9765, 0.2765], ["Si", "2i", 0.3006, 0.507, 0.7489], ["Si", "2i", 0.3587, 0.7318, 0.9826], ["B", "2i", 0.4644, 0.2111, 0.6333], ["O", "2i", 0.0203, 0.9357, 0.2467], ["O", "2i", 0.0619, 0.3111, 0.6041], ["O", "2i", 0.1003, 0.1848, 0.993], ["O", "2i", 0.1225, 0.4276, 0.8501], ["O", "2i", 0.1369, 0.1299, 0.3745], ["O", "2i", 0.2071, 0.6812, 0.1309], ["O", "2i", 0.2273, 0.6342, 0.6405], ["O", "2i", 0.2375, 0.4018, 0.3374], ["O", "2i", 0.2849, 0.8841, 0.9002], ["O", "2i", 0.3276, 0.1423, 0.7444], ["O", "2i", 0.3246, 0.8551, 0.3815], ["O", "2i", 0.3794, 0.0032, 0.1273], ["O", "2i", 0.3924, 0.5844, 0.8712], ["O", "2i", 0.4255, 0.1881, 0.4848], ["O", "2i", 0.4338, 0.2558, 0.9819], ["O", "2i", 0.4631, 0.3747, 0.6583]], "relaxed_in": "r²SCAN+U (U = 1.7 eV on Mn)", "starting_structure": "a calculated one from the Materials Project"}, "values": {"filled_shells": {"Mn 3d": {"electrons_per_atom": 5.2, "centre_eV": -2.0, "lower_mark_eV": -4.5, "upper_mark_eV": -0.2}, "Al 3p": {"electrons_per_atom": 0.7, "centre_eV": -5.16, "lower_mark_eV": -7.3, "upper_mark_eV": -3.0}, "Si 3p": {"electrons_per_atom": 0.9, "centre_eV": -5.48, "lower_mark_eV": -7.9, "upper_mark_eV": -3.0}, "B 2p": {"electrons_per_atom": 1.0, "centre_eV": -6.77, "lower_mark_eV": -8.4, "upper_mark_eV": -4.3}, "O 2p": {"electrons_per_atom": 5.1, "centre_eV": -3.79, "lower_mark_eV": -7.1, "upper_mark_eV": -1.6}}, "shares_within_0.3_eV_of_the_valence_band_top_percent": {"Mn 3d": 55, "O 2p": 39, "Si 3p": 1, "the rest": 4}, "shares_within_0.3_eV_of_the_conduction_band_bottom_percent": {"O 2p": 93, "Mn 3d": 1, "Ca 3d": 1, "Al 3p": 1, "the rest": 3}, "shares_of_the_highest_filled_state_percent": {"Mn 3d": 54, "O 2p": 40, "Si 3p": 1, "the rest": 4}, "shares_of_the_lowest_empty_state_percent": {"O 2p": 93, "Mn 3d": 2, "Ca 3d": 1, "the rest": 3}}, "ground_state": {"method": "r²SCAN+U", "program": "our DFT code", "energy_above_hull_meV_per_atom": 77, "magnetic_order": "antiferromagnetic"}, "notes_on_the_results": {"notes": ["The remaining notes are on the crystal's structure and ground state.", "The electrons with a U may settle in several states, and this is the lowest that a search found in this cell."]}, "run_times": {"this_property": ["Our DFT code, r²SCAN+U single point with density of states, 2 runs (104 atoms, 36 k-points, 210-point k-mesh for the density of states, spin-polarised): 38 to 45 min each on 16 vCPUs (AMD EPYC).", "Of these, the runs added for the analysis of the shells (methods run: r²SCAN+U) used 10 vCPU-hours.", "Of these, the runs added for the analysis of the band edges (methods run: r²SCAN+U) used 12 vCPU-hours.", "A calculation may also rest on runs that weren't added for it."]}}